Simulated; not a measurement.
{"formula": "(NH4)2NaRh(NO2)6", "space_group": "Fm-3", "property": "relaxed structure and formation energy", "method": {"name": "r²SCAN", "program": "dft", "known_error": "On oxides and halides in our tests, it missed measured formation enthalpies by 0.07 eV per atom and volumes by 1% on average. Its competing phases and elements may have used one too. Put on one zero, their energies agreed within 0.13 meV per atom in nine of ten, but about one magnetic run in fifty ended in another state."}, "notes": ["A learned potential took the relaxation's first steps, and DFT finished it. No distortion of lower symmetry was looked for, except any that an order of spins or orbitals brings, so the crystal may be unstable against one.", "The hull is built from a list of measured and predicted phases of these elements, in the same method. Most of those were relaxed by a learned potential and then loosely by DFT, which in a few left the potential's cell as it was.", "In our tests the cohesive energies of 22 transition metals missed by 0.4 eV per atom on average, and a compound carries its elements' errors in proportion.", "The formation energy leaves out zero-point energy, which matters with so much hydrogen, and in our tests those of compounds rich in N–H bonds lay 0.06 to 0.19 eV per atom below their measured enthalpies.", "A label such as N1 counts that element's sites, in the structure's order.", "Our list of phases has no other structure of this formula, so none was compared.", "In our tests on compounds of Rh, Ir, Pd, Pt or Au with oxygen or a halogen, the gap in r²SCAN was typically 30 to 50% narrower than HSE06's, which may itself be too wide."], "structure": {"cell": {"a": 10.509}, "sites": [["Na", "4a", 0, 0, 0], ["Rh", "4b", 0.5, 0.5, 0.5], ["N", "8c", 0.25, 0.25, 0.25], ["N", "24e", 0.3039, 0, 0], ["H", "32f", 0.306, 0.306, 0.306], ["O", "48h", 0, 0.1018, 0.2451]], "relaxed_in": "r²SCAN", "before_relaxation": {"source": "a calculated one from the Materials Project", "space_group": "Fm-3", "cell": {"a": 10.867}, "sites": [["Na", "4a", 0, 0, 0], ["Rh", "4b", 0.5, 0.5, 0.5], ["N", "8c", 0.25, 0.25, 0.25], ["N", "24e", 0.3072, 0, 0], ["H", "32f", 0.3046, 0.3046, 0.3046], ["O", "48h", 0, 0.0995, 0.2495]]}}, "values": {"formation_energy_eV_per_atom": -0.536, "energy_above_hull_meV_per_atom": 185, "cohesive_energy_eV_per_atom": 3.79, "band_gap_eV": 3.06, "gap_is_direct": false, "least_direct_gap_eV": 3.13, "density_g_per_cm3": 2.51, "volume_Å3_per_atom": 9.67, "magnetic_order": "none", "dimensions_of_bonding": 3, "is_polar": false, "nearest_neighbours_Å": {"N–H": 1.02, "N–O": 1.24, "Rh–N": 2.06, "Na–O": 2.79}, "neighbours": {"Na": "12 O at 2.79 Å [distorted NaO₁₂ icosahedron]", "Rh": "6 N at 2.06 Å [RhN₆ octahedron]", "N1": "4 H at 1.02 Å", "N2": "2 O at 1.24 Å (120° apart) and 1 Rh at 2.06 Å", "H": "1 N at 1.02 Å, facing 3 O at 2.35 Å (N–H···O 126°)", "O": "1 N at 1.24 Å and 1 Na at 2.79 Å"}, "lowest_mixture_of_other_formulas": [{"formula": "(H3O)NO3·2H2O", "space_group": "P2_12_12_1", "share_of_atoms": 0.513, "formation_energy_eV_per_atom": -0.851, "structure_is_from": "the Materials Project"}, {"formula": "N2", "space_group": "Pa-3", "share_of_atoms": 0.193, "formation_energy_eV_per_atom": -0.016, "structure_is_from": "the Materials Project"}, {"formula": "NaNO3", "space_group": "R-3c", "share_of_atoms": 0.167, "formation_energy_eV_per_atom": -1.001, "structure_is_from": "the Materials Project"}, {"formula": "RhO2", "space_group": "P4_2/mnm", "share_of_atoms": 0.1, "formation_energy_eV_per_atom": -0.956, "structure_is_from": "the Materials Project"}, {"formula": "(H3O)NO3", "space_group": "Pna2_1", "share_of_atoms": 0.027, "formation_energy_eV_per_atom": -0.7, "structure_is_from": "the Materials Project"}], "energy_above_that_mixture_meV_per_atom": 185}, "notes_on_the_results": {"notes": ["The formation energy is relative to bcc Na, fcc Rh, N₂ molecules, H₂ molecules and O₂ molecules.", "The relaxed crystal is itself among the listed phases, one from the Materials Project, and the Materials Project or the COD lists a sample in its space group.", "No moments survive from a start with parallel spins.", "The band gap is indirect, from L to X. The least direct gap lies at a point near k = (0.56, 0.44, 0.11). Here k is in the reciprocal axes of the conventional cell."]}, "run_times": {"relaxation_and_ground_state": ["r²SCAN single point (30 atoms, 3×3×3 k-mesh, spin-polarised): 12 s on 4 vCPUs (AMD EPYC).", "r²SCAN relaxation (30 atoms, 3×3×3 k-mesh, 7 steps): 15 s on 4 vCPUs (AMD EPYC).", "r²SCAN relaxation (30 atoms, 5×5×5 k-mesh, 2 steps): 8 s on 16 vCPUs (AMD EPYC).", "r²SCAN single point with band energies, 2 runs (30 atoms, 3×3×3 k-mesh): 10 s (bands at 23 k-points) and 13 s (bands at 20 k-points) on 4 vCPUs (AMD EPYC).", "Together these used 5.5 vCPU-minutes."]}}